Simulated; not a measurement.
{"material": "amorphous As₃₉S₆₁", "family": "infrared chalcogenide glasses", "design": {"base": "S", "second": "As", "second_percent": 39, "third": null, "third_percent": 0, "fourth": null, "fourth_percent": 0}, "nominal_atomic_percent": {"As": 39.0, "S": 61.0}, "method": "One cell of this glass, which learned potentials quenched from the melt and DFT then relaxed. One cell's values scatter about the glass's. The melts were cooled under a load, which was chosen to bring six trial glasses near their measured densities. So fast a quench leaves more disorder than a real glass has, and the composition may really crystallise or unmix. VASP then calculated the cells in r²SCAN+rVV10 at one k-point, without spin. A cell counts as relaxed if no force is over 0.15 eV/Å. A learned potential proposes how the ions follow a strain or a field, and directions in which it slides are pinned. That can leave one cell's modulus a fifth too high. The moduli are Voigt's averages, an upper bound. Neighbours are counted within 0.4 Å of the sum of their covalent radii but not across four-membered rings, and their means are over the atoms. The mean bond length averages each kind of bond's median. The formation energy is from the elements' crystals and molecules, whose runs had their own cutoff and k-meshes, with no correction. The electrons' responses are plain r²SCAN's. The spectrum is of independent electrons on a finer mesh, with the empty bands raised by HSE06's shift. Tauc's line is fitted where α is 100,000 to 400,000 per cm. The index is at 1550 nm, from that spectrum alone. The index leaves out the defects' absorption, below the Tauc gap or under 0.25 eV in r²SCAN. A nearly gapless cell's index can be a fifth from the others'.", "check_against_measurements": {"summary": "Against measurements on chalcogenide films and glasses, this method's mean error, and its root-mean-square error in a change, were: density 3% low and 4% (32 cases, and 1 with no value); Young's modulus 14% low and 20% (32 cases); index 7% high and 11% (18 cases); dielectric constant κ 4% high and 24% (8 cases, and 2 with no value); Tauc gap 22% low and 29% (27 cases). Over amorphous materials of all sorts, they were 1% high and 2% for 50 bond lengths, and 1% high and 13% for 53 coordination numbers. Between like materials the Tauc gap did no better than predicting no change. There were too few cases to judge dielectric constant κ. No formation energy or thermal conductivity was compared.", "properties": {"density": {"bar": "met", "least_change_taken_as_resolved": "10%"}, "Young's modulus": {"bar": "missed, with an error in a change of 20%, against a bar of 13% and 44% for predicting no change", "least_change_taken_as_resolved": "22%"}, "refractive index": {"bar": "missed, with an error in a change of 11%, against a bar of 3.5% and 22% for predicting no change", "least_change_taken_as_resolved": "13%"}, "mean bond length": {"bar": "missed, with an error in a change of 2.7% among films, against a bar of 2% and 22% for predicting no change", "least_change_taken_as_resolved": "4%"}, "mean coordination number": {"bar": "missed, with an error in a change of 13% (15% among films), against a bar of 10% and 69% for predicting no change", "least_change_taken_as_resolved": "17%"}}, "failed": {"Tauc gap, between like materials": "an error in a change of 29%, against a bar of 9% and 24% for predicting no change"}}, "atoms_in_the_cell": {"As": 38, "S": 60}, "density_g_per_cm3": 3.013, "youngs_modulus_gpa": 10.287, "mean_coordination": 2.388, "mean_bond_length_angstrom": 2.282, "formation_energy_ev_per_atom": -0.059, "static_dielectric_constant": 8.178, "refractive_index": 2.414, "tauc_gap_ev": 2.123, "bulk_modulus_gpa": 10.347, "shear_modulus_gpa": 3.855, "electronic_dielectric_constant": 5.677, "hse06_gap_between_levels_at_gamma_ev": 2.14, "failures": [], "structure_from_the_learned_potential": {"cubic_cell_side_angstrom": 13.809, "positions_angstrom": {"As": [[4.799, 13.033, 12.545], [8.384, 6.093, 6.074], [11.317, 9.659, 1.257], [11.198, 0.106, 3.584], [7.595, 6.713, 2.496], [2.11, 4.134, 4.399], [10.96, 11.269, 6.732], [3.431, 8.094, 4.606], [7.632, 12.73, 11.224], [9.941, 13.727, 11.626], [1.302, 1.57, 11.516], [13.162, 12.134, 0.203], [6.916, 5.086, 9.047], [5.192, 4.205, 3.584], [10.175, 2.832, 2.153], [0.906, 13.058, 9.097], [4.146, 7.065, 13.322], [11.101, 2.436, 10.426], [3.844, 13.71, 1.962], [4.201, 11.97, 5.85], [5.455, 4.15, 13.533], [12.666, 4.533, 6.924], [0.45, 7.258, 6.559], [13.495, 2.114, 4.992], [6.054, 12.467, 8.569], [7.627, 13.309, 2.034], [10.521, 9.03, 4.53], [6.005, 9.715, 11.784], [6.33, 8.086, 8.046], [11.549, 8.332, 8.665], [7.377, 1.358, 4.694], [5.895, 2.181, 11.081], [12.889, 6.701, 11.612], [3.01, 10.34, 2.476], [4.862, 1.525, 7.088], [12.334, 3.628, 13.551], [12.846, 12.627, 10.793], [1.517, 8.703, 13.469]], "S": [[9.429, 2.126, 11.978], [12.149, 4.021, 1.963], [10.445, 2.164, 4.32], [10.135, 3.892, 8.904], [10.402, 0.474, 9.47], [2.599, 7.288, 1.127], [1.911, 2.054, 5.335], [13.013, 0.715, 12.051], [0.713, 4.252, 13.375], [12.376, 9.976, 5.475], [10.007, 10.554, 2.916], [7.673, 11.007, 12.693], [8.375, 5.266, 0.84], [11.41, 10.607, 8.829], [1.083, 1.474, 9.278], [7.266, 4.305, 6.907], [0.351, 11.297, 12.12], [1.63, 9.274, 3.942], [8.455, 5.189, 3.946], [8.158, 6.988, 8.988], [5.112, 1.189, 4.851], [6.869, 0.712, 7.828], [11.761, 5.144, 8.942], [5.59, 12.254, 1.807], [13.309, 7.679, 13.609], [13.391, 10.464, 1.78], [4.31, 11.172, 11.334], [0.8, 3.789, 11.377], [7.251, 5.465, 12.963], [4.009, 4.739, 5.469], [7.135, 1.694, 2.429], [9.239, 9.821, 6.199], [5.042, 6.351, 8.762], [11.352, 8.256, 10.928], [4.278, 0.619, 10.794], [2.877, 13.131, 13.783], [11.003, 11.393, 13.652], [8.032, 13.028, 4.249], [0.016, 8.128, 8.597], [3.296, 3.653, 2.485], [6.687, 7.574, 5.81], [6.253, 1.98, 13.317], [1.009, 5.133, 7.289], [5.382, 8.945, 0.024], [12.588, 1.017, 6.834], [2.737, 10.574, 7.032], [5.399, 6.254, 2.529], [6.167, 11.228, 6.706], [4.793, 9.709, 3.789], [3.496, 8.71, 6.869], [13.576, 13.056, 7.092], [2.436, 12.431, 3.199], [8.064, 11.65, 9.301], [3.56, 13.512, 7.431], [4.566, 4.032, 11.464], [12.288, 6.426, 5.734], [2.643, 7.703, 11.732], [11.264, 5.382, 12.52], [10.699, 0.707, 1.438], [13.449, 0.478, 3.477]]}}, "structure_relaxed_by_dft": {"cubic_cell_side_angstrom": 13.802, "positions_angstrom": {"As": [[4.808, 12.925, 12.405], [8.394, 6.049, 6.07], [11.262, 9.776, 1.358], [11.214, 0.166, 3.689], [7.673, 6.561, 2.43], [2.131, 4.148, 4.469], [10.97, 11.321, 6.805], [3.395, 8.106, 4.63], [7.615, 12.566, 11.051], [9.865, 13.719, 11.572], [1.237, 1.654, 11.498], [13.195, 12.148, 0.258], [6.966, 5.122, 9.056], [5.192, 4.178, 3.521], [10.274, 2.876, 2.275], [0.878, 13.053, 9.144], [4.054, 7.021, 13.322], [11.038, 2.437, 10.329], [3.955, 13.68, 1.836], [4.049, 11.916, 5.853], [5.436, 3.953, 13.603], [12.758, 4.582, 6.975], [0.492, 7.338, 6.569], [13.541, 2.109, 5.03], [6.108, 12.414, 8.403], [7.707, 13.289, 2.027], [10.475, 9.139, 4.565], [5.943, 9.579, 11.732], [6.411, 8.094, 8.023], [11.641, 8.367, 8.688], [7.277, 1.414, 4.609], [5.71, 2.198, 10.997], [12.865, 6.735, 11.695], [2.99, 10.368, 2.469], [4.863, 1.473, 7.023], [12.276, 3.697, 13.61], [12.819, 12.627, 10.879], [1.478, 8.717, 13.566]], "S": [[9.381, 2.15, 11.89], [12.225, 4.12, 2.022], [10.516, 2.248, 4.442], [10.16, 4.013, 8.877], [10.365, 0.429, 9.418], [2.591, 7.271, 1.204], [1.945, 2.083, 5.452], [12.968, 0.754, 12.075], [0.665, 4.281, 13.345], [12.363, 10.031, 5.508], [10.022, 10.771, 3.006], [7.712, 10.832, 12.498], [8.285, 4.968, 0.828], [11.468, 10.637, 8.884], [0.977, 1.475, 9.262], [7.246, 4.279, 6.935], [0.394, 11.304, 12.14], [1.619, 9.333, 3.982], [8.456, 5.079, 3.963], [8.244, 6.997, 8.926], [5.032, 1.094, 4.779], [6.911, 0.655, 7.655], [11.869, 5.142, 9.01], [5.682, 12.205, 1.693], [13.228, 7.761, 13.683], [13.385, 10.522, 1.859], [4.355, 11.1, 11.127], [0.716, 3.865, 11.345], [7.165, 5.33, 12.983], [4.085, 4.712, 5.459], [7.109, 1.66, 2.33], [9.251, 9.86, 6.307], [5.091, 6.39, 8.737], [11.412, 8.324, 10.957], [4.228, 0.523, 10.678], [2.945, 12.984, 13.698], [11.016, 11.472, 13.676], [8.047, 13.102, 4.27], [0.103, 8.217, 8.633], [3.246, 3.673, 2.5], [6.738, 7.561, 5.772], [6.235, 1.82, 13.177], [1.104, 5.233, 7.326], [5.285, 8.947, 13.801], [12.572, 0.97, 6.842], [2.625, 10.51, 7.105], [5.447, 6.271, 2.551], [6.083, 11.182, 6.521], [4.775, 9.7, 3.774], [3.471, 8.689, 6.924], [13.592, 13.032, 7.087], [2.48, 12.512, 3.108], [8.139, 11.594, 9.078], [3.576, 13.476, 7.478], [4.354, 3.971, 11.618], [12.304, 6.482, 5.83], [2.499, 7.693, 11.785], [11.2, 5.434, 12.535], [10.764, 0.759, 1.523], [13.489, 0.46, 3.535]]}}, "run_times": ["melt and quench on a learned NEP in LAMMPS, and an anneal on PET-MAD-S 1.6, 6 runs (98 to 102 atoms): 728 to 1,311 s each on 4 vCPUs (AMD EPYC, Intel Xeon).", "r²SCAN+rVV10 relaxation in VASP, 6 runs (98 to 102 atoms): 287 to 1,312 s each on 16 vCPUs (AMD EPYC, Intel Xeon).", "r²SCAN response to a field in VASP, 3 runs (98 to 102 atoms): 884 to 2,146 s each on 16 vCPUs (AMD EPYC, Intel Xeon).", "r²SCAN+rVV10 force constants in VASP, 3 runs (98 to 102 atoms): 436 to 635 s each on 16 vCPUs (AMD EPYC, Intel Xeon).", "r²SCAN+rVV10 elastic constants in VASP, 6 runs (98 to 102 atoms): 823 to 1,125 s each on 16 vCPUs (AMD EPYC).", "HSE06 levels in VASP, 4 runs (98 to 102 atoms): 123 to 200 s each on 16 vCPUs (AMD EPYC, Intel Xeon).", "r²SCAN optical spectrum in VASP, 4 runs (98 to 102 atoms): 434 to 855 s each on 16 vCPUs (AMD EPYC, Intel Xeon).", "r²SCAN response to a field in VASP, with no result: 6,294 s on 16 vCPUs (AMD EPYC)."]}